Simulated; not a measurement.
{"material": "Cr₃Si on N-terminated diamond(111)", "family": "contacts to diamond", "design": {"semiconductor": "diamond", "face": "(111)", "contact": "Cr3Si", "termination": "N"}, "name": "Cr₃Si on N-terminated diamond(111)", "semiconductor": "diamond", "semiconductor_face": "(111)", "contact": "Cr3Si", "contact_structure": "A15", "contact_space_group": "Pm-3n", "spin": "none, so any magnetic order is left out", "terminating_element": "N", "segregated_element": null, "method": "Periodic cells of alternating semiconductor and contact, each with two interfaces and its own orientation of the contact, which takes the strain. The learned potential PET-MAD chose each cell's endings and arrangement. Our DFT code then relaxed all but the semiconductor's middle in r²SCAN (PAW, 480 eV). A barrier joins r²SCAN's Fermi level to the bulk's HSE06 band edges through the electrostatic potential in that middle, with spin–orbit coupling in the valence edge. It and the interface energy are means of the cell's two interfaces. The interface energy is against the bulk semiconductor and the strained contact, whose strain energy is the learned potential's, at the chemical potentials given, which are in the middle of any range that is left free, and against the pure element for any added atoms. That with no reservoir has each cell at the potentials that favour it least, of those that the two crystals allow. A relaxation has settled once its forces are under 0.12 eV/Å and the next step promises under 0.03 eV, or once they are under 0.35 eV/Å and two steps have gained under 0.03 eV.", "check_against_measurements": {"summary": "This method failed its comparison with measurements on such contacts. Against published hole barriers of 38 contacts on bare or terminated diamond, it was 0.62 eV off (root mean square), and 0.31 eV too high on average. The difference between two contacts or terminations was 0.66 eV off, which ties with the 0.67 eV of predicting none. Compounds and interface energies are unchecked. That comparison came before terminated faces were made to keep their order, and a rerun of most of those cases was no better. The calculated gap is 5.30 eV, against a measured 5.47 (as quoted by Baumann and Nemanich, Journal of Applied Physics 83, 2072, 1998). So these values are this method's, and aren't known to be a real contact's.", "properties": {}}, "notes": ["every interface is clean and at 0 K; the search lets the outer 3 to 4 Å of each crystal mix, which for a reactive metal can take up most or all of the contact, as that may be only 11 Å thick", "the search is short and can miss the lowest arrangement, and the barriers have no image lowering or band bending", "the k-mesh is shifted to leave out the zone's centre, so states at a band's very edge aren't sampled; a negative barrier means that the Fermi level lies in the band, and its size is rough", "VASP supplied the band edges' small steps from the k-mesh to the true extrema, and the spin–orbit shift", "each face has one terminating atom for each of its outer atoms, and the search favoured arrangements that keep that layer on it under the contact"], "electron_barrier_eV": 2.95, "hole_barrier_eV": 2.35, "hse06_band_gap_eV": 5.3, "interface_energy_J_per_m2": 3.76, "interface_energy_with_no_reservoir_J_per_m2": 3.81, "values_are": "means over the cells", "cells_without_a_result": 0, "barrier_standard_error_eV": 0.45, "barrier_standard_error_is": "from these cells' scatter", "chemical_potentials_against_the_elements_eV": {"C": 0.0, "Cr": -0.23, "Si": -0.7}, "cells": [{"contact_face": "(110)", "contact_strains_percent": [-0.7, -2.6], "area_angstrom2": 54.9, "formula": "C180Cr51N20Si16", "electron_barrier_eV": 3.4, "hole_barrier_eV": 1.89, "interface_energy_J_per_m2": 3.52, "rough_electron_barriers_at_the_semiconductors_upper_and_lower_faces_from_the_field_in_its_middle_eV": [3.32, 3.48], "k_mesh": [6, 2, 1], "largest_force_eV_per_angstrom": 0.253, "relaxation_settled": true, "thickest_mixed_layer_angstrom": 0.0, "contact_atoms": 67, "contact_atoms_over_3.6_angstrom_from_the_semiconductors": 52, "structure_from_the_learned_potential": {"lattice_angstrom": [[0.0, 4.361, 0.0], [-12.589, 0.0, 0.0], [2.401, -1.696, 34.852]], "species": ["Cr", "Cr", "Cr", "Cr", "Cr", "Cr", "Cr", "Cr", "Si", "Si", "Si", "Si", "Cr", "Cr", "Cr", "Cr", "Cr", "Cr", "Cr", "Cr", "N", "N", "N", "N", "N", "N", "N", "N", "N", "N", "C", "C", "C", "C", "C", "C", "C", "C", "C", "C", "C", "C", "C", "C", "C", "C", "C", "C", "C", "C", "C", "C", "C", "C", "C", "C", "C", "C", "C", "C", "C", "C", "C", "C", "C", "C", "C", "C", "C", "C", "C", "C", "C", "C", "C", "C", "C", "C", "C", "C", "C", "C", "C", "C", "C", "C", "C", "C", "C", "C", "C", "C", "C", "C", "C", "C", "C", "C", "C", "C", "C", "C", "C", "C", "C", "C", "C", "C", "C", "C", "C", "C", "C", "C", "C", "C", "C", "C", "C", "C", "C", "C", "C", "C", "C", "C", "C", "C", "C", "C", "C", "C", "C", "C", "C", "C", "C", "C", "C", "C", "C", "C", "C", "C", "C", "C", "C", "C", "C", "C", "C", "C", "C", "C", "C", "C", "C", "C", "C", "C", "C", "C", "C", "C", "C", "C", "C", "C", "C", "C", "C", "C", "C", "C", "C", "C", "C", "C", "C", "C", "C", "C", "C", "C", "C", "C", "C", "C", "C", "C", "C", "C", "C", "C", "C", "C", "C", "C", "C", "C", "C", "C", "C", "C", "C", "C", "C", "C", "C", "C", "N", "N", "N", "N", "N", "N", "N", "N", "N", "N", "Cr", "Cr", "Cr", "Cr", "Cr", "Cr", "Cr", "Si", "Si", "Si", "Si", "Cr", "Cr", "Cr", "Cr", "Cr", "Cr", "Cr", "Cr", "Cr", "Cr", "Cr", "Cr", "Si", "Si", "Si", "Si", "Cr", "Cr", "Cr", "Cr", "Cr", "Cr", "Cr", "Cr", "Cr", "Cr", "Cr", "Cr", "Si", "Si", "Si", "Si", "Cr", "Cr", "Cr", "Cr"], "cartesian_positions_angstrom": [[-2.183, 1.392, -14.332], [-2.193, 3.536, -14.335], [-8.557, 1.303, -14.245], [-8.542, 3.529, -14.237], [-10.782, 2.442, -13.445], [-6.203, 0.169, -13.466], [-12.564, 0.282, -13.416], [-4.533, 2.491, -13.386], [-3.788, 0.334, -12.928], [-6.966, 2.281, -12.797], [-0.65, 2.452, -12.704], [-10.152, 0.249, -12.597], [-7.923, 0.214, -11.25], [-8.965, 2.342, -11.151], [-6.024, 3.517, -11.127], [-4.97, 1.347, -11.106], [-2.396, 1.37, -11.066], [-11.396, 2.164, -10.979], [-3.605, 3.486, -10.99], [-0.074, 0.028, -10.912], [-7.586, 3.06, -10.046], [-6.279, 0.657, -10.01], [-8.823, 0.908, -9.949], [-10.148, 2.875, -9.902], [-11.388, 0.752, -9.891], [-3.715, 0.638, -9.899], [-4.933, 2.806, -9.879], [-2.466, 2.773, -9.86], [-12.542, 2.983, -9.843], [-1.267, 0.693, -9.842], [-7.556, 2.956, -8.562], [-6.303, 0.719, -8.541], [-8.837, 0.779, -8.526], [-10.092, 2.937, -8.487], [-11.333, 0.738, -8.464], [-3.763, 0.696, -8.452], [-5.008, 2.87, -8.45], [-2.501, 2.857, -8.442], [-1.27, 0.718, -8.434], [-12.601, 2.911, -8.436], [-7.559, 1.48, -8.025], [-8.82, 3.668, -8.014], [-6.292, 3.636, -7.998], [-10.081, 1.472, -7.958], [-5.04, 1.424, -7.957], [-0.002, 1.456, -7.928], [-11.336, 3.65, -7.939], [-3.762, 3.607, -7.93], [-1.263, 3.62, -7.919], [-2.514, 1.425, -7.906], [-7.558, 1.472, -6.454], [-8.808, 3.651, -6.451], [-6.304, 3.63, -6.446], [-10.071, 1.466, -6.42], [-5.044, 1.436, -6.417], [0.001, 1.454, -6.394], [-11.33, 3.647, -6.409], [-3.779, 3.619, -6.401], [-1.259, 3.622, -6.389], [-2.523, 1.436, -6.381], [-7.553, 0.011, -5.935], [-6.301, 2.179, -5.92], [-8.813, 2.197, -5.926], [-10.066, 0.007, -5.914], [-5.046, -0.013, -5.906], [-11.327, 2.192, -5.902], [-0.002, -0.0, -5.888], [-3.784, 2.167, -5.891], [-1.261, 2.17, -5.88], [-2.519, 4.344, -5.884], [-7.555, 0.006, -4.38], [-6.298, 2.178, -4.372], [-8.814, 2.192, -4.377], [-10.064, 0.009, -4.374], [-5.039, 4.352, -4.366], [-12.585, 4.364, -4.357], [-11.328, 2.18, -4.368], [-3.777, 2.172, -4.357], [-1.255, 2.174, -4.351], [-2.52, 4.352, -4.357], [-3.778, 0.719, -3.851], [-5.036, 2.9, -3.855], [-1.261, 0.721, -3.846], [-2.516, 2.902, -3.847], [-11.324, 0.728, -3.85], [0.005, 2.91, -3.848], [-8.81, 0.735, -3.86], [-10.074, 2.916, -3.858], [-6.294, 0.723, -3.859], [-7.554, 2.909, -3.862], [-3.777, 0.727, -2.313], [-5.036, 2.907, -2.313], [-1.259, 0.727, -2.313], [-2.518, 2.907, -2.313], [-11.33, 0.727, -2.313], [0.0, 2.907, -2.313], [-8.812, 0.727, -2.313], [-10.071, 2.907, -2.313], [-6.294, 0.727, -2.313], [-7.553, 2.907, -2.313], [-2.518, 1.454, -1.799], [-3.777, 3.634, -1.799], [0.0, 1.454, -1.799], [-1.259, 3.634, -1.799], [-10.071, 1.454, -1.799], [-11.33, 3.634, -1.799], [-7.553, 1.454, -1.799], [-8.812, 3.634, -1.799], [-5.036, 1.454, -1.799], [-6.294, 3.634, -1.799], [-2.518, 1.454, -0.257], [-3.777, 3.634, -0.257], [0.0, 1.454, -0.257], [-1.259, 3.634, -0.257], [-10.071, 1.454, -0.257], [-11.33, 3.634, -0.257], [-7.553, 1.454, -0.257], [-8.812, 3.634, -0.257], [-5.036, 1.454, -0.257], [-6.294, 3.634, -0.257], [-1.259, 2.18, 0.257], [-2.518, 4.361, 0.257], [-11.33, 2.18, 0.257], [0.0, 4.361, 0.257], [-8.812, 2.18, 0.257], [-10.071, 4.361, 0.257], [-6.294, 2.18, 0.257], [-7.553, 4.361, 0.257], [-3.777, 2.18, 0.257], [-5.036, 4.361, 0.257], [-1.259, 2.18, 1.799], [-2.518, 4.361, 1.799], [-11.33, 2.18, 1.799], [0.0, 4.361, 1.799], [-8.812, 2.18, 1.799], [-10.071, 4.361, 1.799], [-6.294, 2.18, 1.799], [-7.553, 4.361, 1.799], [-3.777, 2.18, 1.799], [-5.036, 4.361, 1.799], [0.0, 2.907, 2.313], [-1.259, 0.727, 2.313], [-10.071, 2.907, 2.313], [-11.33, 0.727, 2.313], [-7.553, 2.907, 2.313], [-8.812, 0.727, 2.313], [-5.036, 2.907, 2.313], [-6.294, 0.727, 2.313], [-2.518, 2.907, 2.313], [-3.777, 0.727, 2.313], [-0.002, 2.915, 3.854], [-1.255, 0.728, 3.849], [-10.071, 2.914, 3.853], [-11.329, 0.734, 3.856], [-7.552, 2.906, 3.854], [-8.814, 0.733, 3.856], [-5.033, 2.902, 3.852], [-6.296, 0.721, 3.853], [-2.514, 2.905, 3.853], [-3.778, 0.725, 3.853], [-2.511, 1.449, 4.363], [-8.815, 3.638, 4.365], [-7.55, 1.453, 4.368], [-6.29, 3.622, 4.369], [-3.774, 3.633, 4.366], [-5.041, 1.444, 4.37], [-12.588, 1.462, 4.368], [-11.333, 3.642, 4.369], [-1.258, 3.641, 4.372], [-10.072, 1.465, 4.374], [-2.525, 1.456, 5.895], [-3.777, 3.629, 5.9], [-8.814, 3.638, 5.9], [-7.554, 1.451, 5.908], [-6.298, 3.601, 5.91], [0.002, 1.472, 5.911], [-5.041, 1.428, 5.915], [-11.347, 3.649, 5.912], [-1.263, 3.641, 5.914], [-10.069, 1.461, 5.92], [-7.555, 4.352, 6.397], [-3.781, 2.174, 6.395], [-2.522, 0.011, 6.423], [-1.261, 2.19, 6.422], [-5.044, 4.316, 6.421], [-10.084, 0.008, 6.423], [-11.33, 2.199, 6.433], [-8.801, 2.193, 6.428], [-0.013, 0.025, 6.439], [-6.292, 2.144, 6.446], [-7.555, 4.34, 7.904], [-3.777, 2.149, 7.902], [-1.255, 2.213, 7.961], [-10.082, 0.025, 7.961], [-2.546, 0.013, 7.971], [-11.328, 2.219, 7.977], [-5.038, 4.287, 7.978], [-8.781, 2.203, 7.979], [-0.013, 0.048, 7.993], [-6.281, 2.12, 8.037], [-3.826, 0.718, 8.449], [-2.536, 2.926, 8.446], [-8.806, 0.747, 8.461], [-10.055, 2.937, 8.465], [-6.319, 0.601, 8.487], [-1.296, 0.783, 8.495], [-4.988, 2.774, 8.508], [-12.58, 2.965, 8.514], [-7.504, 2.934, 8.513], [-11.342, 0.767, 8.519], [-2.504, 3.003, 9.852], [-8.872, 0.733, 9.867], [-9.922, 2.908, 9.863], [-4.047, 1.01, 9.862], [-6.445, 0.163, 9.898], [-1.357, 0.838, 9.93], [-0.047, 2.99, 9.947], [-11.357, 0.878, 9.955], [-7.282, 3.364, 9.953], [-4.744, 2.221, 10.004], [-1.357, 3.694, 10.962], [-10.031, 1.488, 10.988], [-2.767, 1.669, 11.045], [-8.971, 3.757, 11.037], [-12.572, 1.599, 11.103], [-5.456, 0.84, 11.368], [-6.8, 2.938, 11.834], [-4.49, 3.022, 12.582], [-7.695, 0.79, 12.642], [-10.897, 2.957, 12.688], [-1.427, 0.753, 12.857], [-2.116, 2.933, 13.383], [-10.157, 0.732, 13.401], [-8.425, 2.936, 13.382], [-3.811, 0.803, 13.397], [-6.062, 1.848, 14.165], [-6.095, 4.04, 14.173], [-12.401, 4.013, 14.297], [-12.413, 1.849, 14.299], [-2.232, 0.76, 15.052], [-8.502, 0.739, 14.969], [-3.753, 2.939, 14.956], [-10.054, 2.918, 15.021], [-1.421, 2.939, 15.824], [-7.679, 2.923, 15.772], [-10.818, 0.75, 15.835], [-4.558, 0.754, 15.805], [-0.605, 0.755, 16.619], [-6.905, 0.744, 16.6], [-11.62, 2.935, 16.609], [-5.351, 2.931, 16.603], [-9.245, 1.844, 17.406], [-2.991, 1.843, 17.404], [-9.243, 4.018, 17.405], [-2.991, 4.022, 17.404], [-11.622, 0.762, 18.206], [-5.356, 0.741, 18.207], [-0.598, 2.939, 18.198], [-6.907, 2.925, 18.209], [-10.803, 2.943, 18.988], [-4.568, 2.919, 19.003], [-7.693, 0.748, 19.011], [-1.412, 0.759, 18.996], [-10.015, 0.764, 19.837], [-3.743, 0.738, 19.8], [-8.493, 2.932, 19.874], [-2.228, 2.938, 19.745]]}, "structure_relaxed_in_r2scan": {"lattice_angstrom": [[0.0, 4.361, 0.0], [-12.589, 0.0, 0.0], [2.506, -1.872, 34.878]], "species": ["Cr", "Cr", "Cr", "Cr", "Cr", "Cr", "Cr", "Cr", "Si", "Si", "Si", "Si", "Cr", "Cr", "Cr", "Cr", "Cr", "Cr", "Cr", "Cr", "N", "N", "N", "N", "N", "N", "N", "N", "N", "N", "C", "C", "C", "C", "C", "C", "C", "C", "C", "C", "C", "C", "C", "C", "C", "C", "C", "C", "C", "C", "C", "C", "C", "C", "C", "C", "C", "C", "C", "C", "C", "C", "C", "C", "C", "C", "C", "C", "C", "C", "C", "C", "C", "C", "C", "C", "C", "C", "C", "C", "C", "C", "C", "C", "C", "C", "C", "C", "C", "C", "C", "C", "C", "C", "C", "C", "C", "C", "C", "C", "C", "C", "C", "C", "C", "C", "C", "C", "C", "C", "C", "C", "C", "C", "C", "C", "C", "C", "C", "C", "C", "C", "C", "C", "C", "C", "C", "C", "C", "C", "C", "C", "C", "C", "C", "C", "C", "C", "C", "C", "C", "C", "C", "C", "C", "C", "C", "C", "C", "C", "C", "C", "C", "C", "C", "C", "C", "C", "C", "C", "C", "C", "C", "C", "C", "C", "C", "C", "C", "C", "C", "C", "C", "C", "C", "C", "C", "C", "C", "C", "C", "C", "C", "C", "C", "C", "C", "C", "C", "C", "C", "C", "C", "C", "C", "C", "C", "C", "C", "C", "C", "C", "C", "C", "C", "C", "C", "C", "C", "C", "N", "N", "N", "N", "N", "N", "N", "N", "N", "N", "Cr", "Cr", "Cr", "Cr", "Cr", "Cr", "Cr", "Si", "Si", "Si", "Si", "Cr", "Cr", "Cr", "Cr", "Cr", "Cr", "Cr", "Cr", "Cr", "Cr", "Cr", "Cr", "Si", "Si", "Si", "Si", "Cr", "Cr", "Cr", "Cr", "Cr", "Cr", "Cr", "Cr", "Cr", "Cr", "Cr", "Cr", "Si", "Si", "Si", "Si", "Cr", "Cr", "Cr", "Cr"], "cartesian_positions_angstrom": [[-2.216, 1.538, -14.309], [-2.221, 3.678, -14.322], [-8.583, 1.416, -14.24], [-8.559, 3.649, -14.254], [-10.783, 2.618, -13.443], [-6.224, 0.256, -13.485], [-12.602, 0.493, -13.352], [-4.573, 2.574, -13.374], [-3.811, 0.417, -12.925], [-6.994, 2.364, -12.855], [-0.647, 2.666, -12.731], [-10.158, 0.42, -12.601], [-7.841, 0.3, -11.221], [-8.914, 2.423, -11.176], [-6.088, 3.453, -11.112], [-5.026, 1.328, -11.096], [-2.374, 1.334, -11.082], [-11.418, 2.159, -11.028], [-3.607, 3.473, -11.017], [-0.069, 0.01, -10.941], [-7.596, 3.069, -10.002], [-6.29, 0.658, -9.982], [-8.843, 0.925, -9.949], [-10.149, 2.92, -9.936], [-11.382, 0.736, -9.891], [-3.717, 0.643, -9.921], [-4.929, 2.804, -9.887], [-2.468, 2.78, -9.892], [-12.533, 2.95, -9.856], [-1.264, 0.681, -9.856], [-7.563, 2.967, -8.552], [-6.295, 0.716, -8.534], [-8.829, 0.79, -8.531], [-10.086, 2.934, -8.514], [-11.333, 0.733, -8.475], [-3.754, 0.694, -8.478], [-5.009, 2.878, -8.474], [-2.493, 2.867, -8.469], [-1.261, 0.708, -8.442], [-12.581, 2.909, -8.453], [-7.552, 1.488, -8.022], [-8.82, 3.672, -8.009], [-6.292, 3.635, -7.99], [-10.08, 1.48, -7.965], [-5.028, 1.431, -7.973], [0.003, 1.454, -7.935], [-11.323, 3.646, -7.942], [-3.76, 3.607, -7.948], [-1.249, 3.616, -7.929], [-2.51, 1.432, -7.93], [-7.551, 1.466, -6.459], [-8.813, 3.655, -6.45], [-6.293, 3.635, -6.443], [-10.069, 1.47, -6.426], [-5.038, 1.44, -6.43], [0.004, 1.45, -6.403], [-11.324, 3.644, -6.412], [-3.77, 3.619, -6.415], [-1.256, 3.629, -6.4], [-2.514, 1.438, -6.404], [-7.55, 0.008, -5.933], [-6.296, 2.182, -5.927], [-8.805, 2.196, -5.93], [-10.065, 0.013, -5.912], [-5.034, -0.007, -5.913], [-11.325, 2.189, -5.902], [0.005, -0.001, -5.89], [-3.776, 2.166, -5.904], [-1.256, 2.176, -5.894], [-2.518, 4.35, -5.889], [-7.553, 0.003, -4.38], [-6.295, 2.178, -4.377], [-8.811, 2.186, -4.378], [-10.067, 0.008, -4.369], [-5.038, 4.356, -4.37], [-12.587, 4.361, -4.356], [-11.326, 2.184, -4.364], [-3.778, 2.172, -4.365], [-1.258, 2.176, -4.36], [-2.517, 4.355, -4.357], [-3.778, 0.721, -3.852], [-5.036, 2.903, -3.857], [-1.258, 0.725, -3.846], [-2.518, 2.902, -3.849], [-11.327, 0.73, -3.852], [0.002, 2.907, -3.849], [-8.807, 0.73, -3.86], [-10.067, 2.914, -3.857], [-6.296, 0.724, -3.86], [-7.553, 2.908, -3.864], [-3.777, 0.727, -2.313], [-5.036, 2.907, -2.313], [-1.259, 0.727, -2.313], [-2.518, 2.907, -2.313], [-11.33, 0.727, -2.313], [0.0, 2.907, -2.313], [-8.812, 0.727, -2.313], [-10.071, 2.907, -2.313], [-6.294, 0.727, -2.313], [-7.553, 2.907, -2.313], [-2.518, 1.454, -1.799], [-3.777, 3.634, -1.799], [0.0, 1.454, -1.799], [-1.259, 3.634, -1.799], [-10.071, 1.454, -1.799], [-11.33, 3.634, -1.799], [-7.553, 1.454, -1.799], [-8.812, 3.634, -1.799], [-5.036, 1.454, -1.799], [-6.294, 3.634, -1.799], [-2.518, 1.454, -0.257], [-3.777, 3.634, -0.257], [0.0, 1.454, -0.257], [-1.259, 3.634, -0.257], [-10.071, 1.454, -0.257], [-11.33, 3.634, -0.257], [-7.553, 1.454, -0.257], [-8.812, 3.634, -0.257], [-5.036, 1.454, -0.257], [-6.294, 3.634, -0.257], [-1.259, 2.18, 0.257], [-2.518, 4.361, 0.257], [-11.33, 2.18, 0.257], [0.0, 4.361, 0.257], [-8.812, 2.18, 0.257], [-10.071, 4.361, 0.257], [-6.294, 2.18, 0.257], [-7.553, 4.361, 0.257], [-3.777, 2.18, 0.257], [-5.036, 4.361, 0.257], [-1.259, 2.18, 1.799], [-2.518, 4.361, 1.799], [-11.33, 2.18, 1.799], [0.0, 4.361, 1.799], [-8.812, 2.18, 1.799], [-10.071, 4.361, 1.799], [-6.294, 2.18, 1.799], [-7.553, 4.361, 1.799], [-3.777, 2.18, 1.799], [-5.036, 4.361, 1.799], [0.0, 2.907, 2.313], [-1.259, 0.727, 2.313], [-10.071, 2.907, 2.313], [-11.33, 0.727, 2.313], [-7.553, 2.907, 2.313], [-8.812, 0.727, 2.313], [-5.036, 2.907, 2.313], [-6.294, 0.727, 2.313], [-2.518, 2.907, 2.313], [-3.777, 0.727, 2.313], [-0.003, 2.904, 3.86], [-1.256, 0.728, 3.855], [-10.073, 2.907, 3.854], [-11.328, 0.727, 3.857], [-7.551, 2.905, 3.85], [-8.816, 0.725, 3.852], [-5.035, 2.902, 3.854], [-6.293, 0.727, 3.853], [-2.516, 2.908, 3.855], [-3.775, 0.724, 3.853], [-2.512, 1.452, 4.363], [-8.815, 3.632, 4.359], [-7.556, 1.452, 4.359], [-6.292, 3.628, 4.363], [-3.774, 3.633, 4.364], [-5.034, 1.444, 4.368], [-12.586, 1.451, 4.373], [-11.335, 3.635, 4.367], [-1.259, 3.638, 4.372], [-10.072, 1.458, 4.37], [-2.512, 1.455, 5.902], [-3.769, 3.632, 5.902], [-8.813, 3.633, 5.893], [-7.546, 1.45, 5.895], [-6.288, 3.615, 5.904], [0.004, 1.462, 5.919], [-5.032, 1.434, 5.912], [-11.331, 3.644, 5.912], [-1.259, 3.642, 5.924], [-10.068, 1.467, 5.915], [-7.554, 4.352, 6.39], [-3.768, 2.177, 6.396], [-2.52, 0.012, 6.44], [-1.255, 2.189, 6.436], [-5.028, 4.328, 6.431], [-10.074, 0.013, 6.418], [-11.329, 2.194, 6.435], [-8.794, 2.189, 6.423], [0.001, 0.012, 6.442], [-6.293, 2.154, 6.43], [-7.552, 4.345, 7.894], [-3.778, 2.169, 7.899], [-1.258, 2.201, 7.978], [-10.072, 0.018, 7.953], [-2.539, 0.014, 8.005], [-11.327, 2.206, 7.979], [-5.038, 4.304, 7.994], [-8.778, 2.195, 7.978], [-0.007, 0.028, 7.996], [-6.297, 2.128, 8.0], [-3.822, 0.75, 8.471], [-2.53, 2.921, 8.492], [-8.8, 0.736, 8.453], [-10.047, 2.93, 8.467], [-6.321, 0.627, 8.475], [-1.274, 0.759, 8.515], [-5.019, 2.786, 8.493], [-12.581, 2.94, 8.522], [-7.507, 2.944, 8.5], [-11.327, 0.752, 8.519], [-2.516, 2.947, 9.917], [-8.852, 0.748, 9.85], [-9.947, 2.932, 9.856], [-4.051, 1.151, 9.878], [-6.487, 0.252, 9.887], [-1.292, 0.775, 9.941], [-0.042, 2.943, 9.953], [-11.328, 0.858, 9.954], [-7.262, 3.395, 9.954], [-4.823, 2.336, 9.909], [-1.324, 3.608, 10.999], [-9.97, 1.492, 10.987], [-2.635, 1.5, 11.098], [-8.948, 3.724, 11.036], [-12.529, 1.526, 11.115], [-5.424, 0.924, 11.338], [-6.7, 2.961, 11.806], [-4.399, 2.973, 12.609], [-7.596, 0.777, 12.627], [-10.811, 2.891, 12.705], [-1.326, 0.671, 12.898], [-2.01, 2.85, 13.366], [-10.078, 0.677, 13.356], [-8.32, 2.918, 13.37], [-3.727, 0.77, 13.39], [-5.987, 1.821, 14.203], [-6.007, 4.015, 14.189], [-12.311, 3.959, 14.289], [-12.328, 1.792, 14.3], [-2.151, 0.702, 15.085], [-8.427, 0.709, 14.955], [-3.657, 2.9, 14.976], [-9.968, 2.875, 15.034], [-1.326, 2.885, 15.825], [-7.606, 2.895, 15.772], [-10.732, 0.705, 15.824], [-4.475, 0.716, 15.813], [-0.519, 0.707, 16.647], [-6.838, 0.714, 16.602], [-11.513, 2.891, 16.633], [-5.257, 2.894, 16.616], [-9.166, 1.808, 17.423], [-2.9, 1.801, 17.412], [-9.162, 3.989, 17.418], [-2.9, 3.975, 17.411], [-11.519, 0.73, 18.214], [-5.268, 0.695, 18.207], [-0.512, 2.894, 18.206], [-6.83, 2.89, 18.207], [-10.716, 2.922, 19.037], [-4.491, 2.87, 19.014], [-7.609, 0.717, 19.029], [-1.32, 0.712, 19.026], [-9.926, 0.752, 19.844], [-3.64, 0.686, 19.781], [-8.421, 2.914, 19.884], [-2.143, 2.884, 19.751]]}}, {"contact_face": "(210)", "contact_strains_percent": [0.5, -2.6], "area_angstrom2": 43.9, "formula": "C152Cr36N16Si12", "electron_barrier_eV": 2.5, "hole_barrier_eV": 2.8, "interface_energy_J_per_m2": 3.99, "rough_electron_barriers_at_the_semiconductors_upper_and_lower_faces_from_the_field_in_its_middle_eV": [3.19, 1.8], "k_mesh": [6, 4, 1], "largest_force_eV_per_angstrom": 0.29, "relaxation_settled": true, "thickest_mixed_layer_angstrom": 0.0, "contact_atoms": 48, "contact_atoms_over_3.6_angstrom_from_the_semiconductors": 41, "structure_from_the_learned_potential": {"lattice_angstrom": [[0.0, 4.361, 0.0], [-10.071, 0.0, 0.0], [-1.265, -0.831, 34.733]], "species": ["Si", "Cr", "Cr", "Cr", "Cr", "Cr", "Si", "Cr", "Cr", "Cr", "Si", "Cr", "Cr", "Cr", "Si", "N", "N", "N", "N", "N", "N", "N", "N", "C", "C", "C", "C", "C", "C", "C", "C", "C", "C", "C", "C", "C", "C", "C", "C", "C", "C", "C", "C", "C", "C", "C", "C", "C", "C", "C", "C", "C", "C", "C", "C", "C", "C", "C", "C", "C", "C", "C", "C", "C", "C", "C", "C", "C", "C", "C", "C", "C", "C", "C", "C", "C", "C", "C", "C", "C", "C", "C", "C", "C", "C", "C", "C", "C", "C", "C", "C", "C", "C", "C", "C", "C", "C", "C", "C", "C", "C", "C", "C", "C", "C", "C", "C", "C", "C", "C", "C", "C", "C", "C", "C", "C", "C", "C", "C", "C", "C", "C", "C", "C", "C", "C", "C", "C", "C", "C", "C", "C", "C", "C", "C", "C", "C", "C", "C", "C", "C", "C", "C", "C", "C", "C", "C", "C", "C", "C", "C", "C", "C", "C", "C", "C", "C", "C", "C", "C", "C", "C", "C", "C", "C", "C", "C", "C", "C", "C", "C", "C", "C", "C", "C", "N", "N", "N", "N", "N", "N", "N", "N", "Si", "Cr", "Cr", "Cr", "Cr", "Cr", "Cr", "Si", "Cr", "Si", "Cr", "Cr", "Cr", "Cr", "Cr", "Si", "Cr", "Cr", "Si", "Cr", "Cr", "Cr", "Cr", "Si", "Cr", "Cr", "Si", "Cr", "Cr", "Cr", "Cr", "Si", "Cr"], "cartesian_positions_angstrom": [[-9.23, 2.897, -13.415], [-1.748, 2.897, -13.342], [-4.222, 1.83, -13.316], [-4.222, 3.962, -13.317], [-6.754, 2.896, -13.27], [-8.236, 0.714, -12.951], [-2.21, 0.717, -12.323], [-6.166, 0.713, -11.791], [-0.211, 1.872, -11.502], [-0.213, 3.91, -11.49], [-5.242, 2.894, -11.252], [-7.775, 2.894, -11.277], [-2.799, 2.903, -11.264], [-4.08, 0.711, -10.902], [-8.394, 0.713, -10.538], [-2.526, 2.906, -8.532], [-3.799, 0.726, -8.537], [-7.553, 2.907, -8.484], [-0.005, 2.914, -8.471], [-1.247, 0.728, -8.458], [-8.779, 0.726, -8.449], [-5.055, 2.913, -8.425], [-6.296, 0.738, -8.41], [-2.512, 1.456, -7.988], [-1.263, 3.644, -7.965], [-3.791, 3.628, -7.97], [-0.014, 1.466, -7.949], [-8.812, 3.618, -7.939], [-5.05, 1.463, -7.936], [-6.293, 3.648, -7.933], [-7.525, 1.46, -7.908], [-2.522, 1.457, -6.442], [-1.262, 3.628, -6.434], [-3.766, 3.639, -6.433], [-8.817, 3.628, -6.411], [-10.072, 1.452, -6.418], [-5.027, 1.452, -6.412], [-6.299, 3.633, -6.409], [-7.556, 1.457, -6.391], [-1.264, 2.182, -5.914], [-2.514, 0.003, -5.92], [-3.773, 2.182, -5.908], [-10.075, 4.359, -5.912], [-5.029, 4.357, -5.903], [-8.818, 2.178, -5.895], [-6.291, 2.182, -5.893], [-7.56, -0.005, -5.898], [-1.264, 2.182, -4.363], [-3.774, 2.183, -4.36], [-2.516, 0.002, -4.368], [-0.004, 4.358, -4.366], [-8.817, 2.182, -4.357], [-6.292, 2.18, -4.354], [-7.555, -0.003, -4.358], [-5.034, 0.002, -4.358], [-3.774, 0.727, -3.853], [-5.034, 2.91, -3.851], [-1.259, 0.728, -3.854], [-2.52, 2.909, -3.852], [-8.815, 0.726, -3.853], [-0.003, 2.907, -3.851], [-6.296, 0.726, -3.848], [-7.555, 2.905, -3.848], [-3.777, 0.727, -2.313], [-5.036, 2.907, -2.313], [-1.259, 0.727, -2.313], [-2.518, 2.907, -2.313], [-8.812, 0.727, -2.313], [0.0, 2.907, -2.313], [-6.294, 0.727, -2.313], [-7.553, 2.907, -2.313], [-2.518, 1.454, -1.799], [-3.777, 3.634, -1.799], [0.0, 1.454, -1.799], [-1.259, 3.634, -1.799], [-7.553, 1.454, -1.799], [-8.812, 3.634, -1.799], [-5.036, 1.454, -1.799], [-6.294, 3.634, -1.799], [-2.518, 1.454, -0.257], [-3.777, 3.634, -0.257], [0.0, 1.454, -0.257], [-1.259, 3.634, -0.257], [-7.553, 1.454, -0.257], [-8.812, 3.634, -0.257], [-5.036, 1.454, -0.257], [-6.294, 3.634, -0.257], [-1.259, 2.18, 0.257], [-2.518, 4.361, 0.257], [-8.812, 2.18, 0.257], [0.0, 4.361, 0.257], [-6.294, 2.18, 0.257], [-7.553, 4.361, 0.257], [-3.777, 2.18, 0.257], [-5.036, 4.361, 0.257], [-1.259, 2.18, 1.799], [-2.518, 4.361, 1.799], [-8.812, 2.18, 1.799], [0.0, 4.361, 1.799], [-6.294, 2.18, 1.799], [-7.553, 4.361, 1.799], [-3.777, 2.18, 1.799], [-5.036, 4.361, 1.799], [0.0, 2.907, 2.313], [-1.259, 0.727, 2.313], [-7.553, 2.907, 2.313], [-8.812, 0.727, 2.313], [-5.036, 2.907, 2.313], [-6.294, 0.727, 2.313], [-2.518, 2.907, 2.313], [-3.777, 0.727, 2.313], [0.003, 2.91, 3.853], [-1.261, 0.727, 3.851], [-7.554, 2.913, 3.848], [-8.81, 0.729, 3.852], [-5.039, 2.902, 3.852], [-6.299, 0.722, 3.849], [-2.524, 2.908, 3.852], [-3.782, 0.723, 3.851], [-7.55, 1.46, 4.358], [-1.262, 3.633, 4.361], [-8.809, 3.638, 4.366], [-10.072, 1.455, 4.362], [-6.294, 3.632, 4.363], [-5.041, 1.447, 4.362], [-3.782, 3.631, 4.364], [-2.523, 1.452, 4.363], [-7.554, 1.457, 5.899], [-1.261, 3.636, 5.904], [-8.812, 3.635, 5.905], [-10.075, 1.458, 5.903], [-6.296, 3.632, 5.903], [-5.04, 1.449, 5.904], [-2.531, 1.454, 5.908], [-3.787, 3.637, 5.906], [-7.552, 4.364, 6.415], [-8.812, 2.181, 6.414], [-2.525, -0.002, 6.419], [-1.269, 2.181, 6.414], [-3.79, 2.184, 6.422], [-10.071, 4.364, 6.413], [-6.292, 2.179, 6.419], [-5.043, 4.359, 6.424], [-8.815, 2.183, 7.949], [-7.556, 4.358, 7.956], [-10.077, 0.001, 7.948], [-1.273, 2.18, 7.951], [-2.529, -0.001, 7.961], [-3.786, 2.181, 7.964], [-5.04, 4.359, 7.965], [-6.294, 2.18, 7.96], [-0.012, 2.904, 8.45], [-7.552, 2.905, 8.468], [-1.266, 0.727, 8.456], [-8.818, 0.728, 8.455], [-2.529, 2.91, 8.473], [-5.038, 2.907, 8.486], [-6.296, 0.725, 8.475], [-3.784, 0.729, 8.478], [-0.014, 2.914, 9.977], [-7.555, 2.898, 10.0], [-8.824, 0.722, 9.989], [-1.274, 0.733, 9.991], [-2.527, 2.918, 10.016], [-6.295, 0.722, 10.016], [-5.039, 2.907, 10.034], [-3.78, 0.733, 10.023], [-8.833, 3.624, 10.495], [-7.564, 1.445, 10.514], [-1.254, 3.651, 10.516], [-2.521, 1.47, 10.53], [-10.083, 1.452, 10.504], [-6.299, 3.626, 10.546], [-3.784, 3.646, 10.55], [-5.039, 1.45, 10.56], [-8.792, 3.561, 11.903], [-0.018, 1.557, 11.917], [-1.268, 3.655, 11.936], [-7.587, 1.413, 11.945], [-2.489, 1.467, 11.967], [-6.308, 3.609, 11.996], [-5.022, 1.441, 12.01], [-3.772, 3.653, 12.009], [-6.333, 2.132, 13.034], [-7.678, 4.302, 13.044], [-2.43, 0.021, 13.084], [-1.183, 2.261, 13.076], [-8.858, 2.159, 13.116], [-3.754, 2.195, 13.186], [-5.074, 4.339, 13.247], [-9.634, 4.266, 14.43], [-3.577, 4.216, 15.078], [-2.454, 2.035, 15.273], [-7.487, 3.161, 15.262], [-7.503, 1.032, 15.266], [-4.97, 2.076, 15.267], [-9.982, 2.074, 15.366], [-1.523, 4.221, 15.874], [-5.552, 4.261, 16.337], [-9.506, 4.247, 16.844], [-0.964, 2.059, 17.322], [-8.487, 2.072, 17.33], [-3.496, 0.984, 17.378], [-3.496, 3.139, 17.375], [-5.984, 2.074, 17.342], [-7.509, 4.252, 17.856], [-1.465, 4.242, 18.36], [-5.496, 4.248, 18.864], [-6.996, 2.068, 19.355], [-4.499, 2.067, 19.382], [-9.497, 0.972, 19.347], [-9.497, 3.159, 19.347], [-1.981, 2.062, 19.372], [-3.49, 4.245, 19.88], [-7.478, 4.248, 20.397], [-1.457, 4.246, 20.865]]}, "structure_relaxed_in_r2scan": {"lattice_angstrom": [[0.0, 4.361, 0.0], [-10.071, 0.0, 0.0], [-1.232, -0.821, 35.799]], "species": ["Si", "Cr", "Cr", "Cr", "Cr", "Cr", "Si", "Cr", "Cr", "Cr", "Si", "Cr", "Cr", "Cr", "Si", "N", "N", "N", "N", "N", "N", "N", "N", "C", "C", "C", "C", "C", "C", "C", "C", "C", "C", "C", "C", "C", "C", "C", "C", "C", "C", "C", "C", "C", "C", "C", "C", "C", "C", "C", "C", "C", "C", "C", "C", "C", "C", "C", "C", "C", "C", "C", "C", "C", "C", "C", "C", "C", "C", "C", "C", "C", "C", "C", "C", "C", "C", "C", "C", "C", "C", "C", "C", "C", "C", "C", "C", "C", "C", "C", "C", "C", "C", "C", "C", "C", "C", "C", "C", "C", "C", "C", "C", "C", "C", "C", "C", "C", "C", "C", "C", "C", "C", "C", "C", "C", "C", "C", "C", "C", "C", "C", "C", "C", "C", "C", "C", "C", "C", "C", "C", "C", "C", "C", "C", "C", "C", "C", "C", "C", "C", "C", "C", "C", "C", "C", "C", "C", "C", "C", "C", "C", "C", "C", "C", "C", "C", "C", "C", "C", "C", "C", "C", "C", "C", "C", "C", "C", "C", "C", "C", "C", "C", "C", "C", "N", "N", "N", "N", "N", "N", "N", "N", "Si", "Cr", "Cr", "Cr", "Cr", "Cr", "Cr", "Si", "Cr", "Si", "Cr", "Cr", "Cr", "Cr", "Cr", "Si", "Cr", "Cr", "Si", "Cr", "Cr", "Cr", "Cr", "Si", "Cr", "Cr", "Si", "Cr", "Cr", "Cr", "Cr", "Si", "Cr"], "cartesian_positions_angstrom": [[-9.298, 2.882, -14.45], [-1.769, 2.881, -14.346], [-4.277, 1.804, -14.38], [-4.277, 3.961, -14.382], [-6.79, 2.882, -14.301], [-8.272, 0.702, -13.965], [-2.234, 0.701, -13.386], [-6.174, 0.703, -12.8], [-0.179, 1.725, -12.505], [-0.178, 4.039, -12.505], [-5.291, 2.884, -12.228], [-7.856, 2.884, -12.394], [-2.828, 2.882, -12.398], [-4.143, 0.705, -12.035], [-8.288, 0.704, -11.502], [-2.521, 2.912, -8.478], [-3.783, 0.732, -8.49], [-7.551, 2.909, -8.463], [-0.004, 2.913, -8.464], [-1.255, 0.732, -8.47], [-8.809, 0.731, -8.452], [-5.035, 2.909, -8.473], [-6.291, 0.726, -8.468], [-2.516, 1.456, -7.971], [-1.262, 3.641, -7.968], [-3.779, 3.639, -7.969], [-0.0, 1.459, -7.963], [-8.812, 3.633, -7.959], [-5.039, 1.457, -7.965], [-6.294, 3.635, -7.963], [-7.546, 1.456, -7.959], [-2.521, 1.456, -6.424], [-1.258, 3.635, -6.425], [-3.778, 3.638, -6.425], [-8.817, 3.64, -6.417], [-10.07, 1.457, -6.421], [-5.032, 1.454, -6.424], [-6.291, 3.635, -6.421], [-7.554, 1.454, -6.418], [-1.261, 2.18, -5.912], [-2.518, 0.003, -5.914], [-3.778, 2.184, -5.914], [-10.074, 4.366, -5.906], [-5.034, 4.364, -5.912], [-8.812, 2.184, -5.91], [-6.291, 2.179, -5.916], [-7.552, 0.0, -5.911], [-1.257, 2.181, -4.368], [-3.778, 2.183, -4.37], [-2.519, 0.002, -4.369], [0.001, 4.365, -4.363], [-8.811, 2.183, -4.366], [-6.296, 2.178, -4.372], [-7.555, -0.0, -4.368], [-5.035, 0.002, -4.368], [-3.777, 0.73, -3.856], [-5.038, 2.908, -3.856], [-1.26, 0.727, -3.855], [-2.517, 2.909, -3.857], [-8.81, 0.73, -3.854], [0.001, 2.91, -3.855], [-6.296, 0.724, -3.855], [-7.551, 2.908, -3.854], [-3.777, 0.727, -2.313], [-5.036, 2.907, -2.313], [-1.259, 0.727, -2.313], [-2.518, 2.907, -2.313], [-8.812, 0.727, -2.313], [0.0, 2.907, -2.313], [-6.294, 0.727, -2.313], [-7.553, 2.907, -2.313], [-2.518, 1.454, -1.799], [-3.777, 3.634, -1.799], [0.0, 1.454, -1.799], [-1.259, 3.634, -1.799], [-7.553, 1.454, -1.799], [-8.812, 3.634, -1.799], [-5.036, 1.454, -1.799], [-6.294, 3.634, -1.799], [-2.518, 1.454, -0.257], [-3.777, 3.634, -0.257], [0.0, 1.454, -0.257], [-1.259, 3.634, -0.257], [-7.553, 1.454, -0.257], [-8.812, 3.634, -0.257], [-5.036, 1.454, -0.257], [-6.294, 3.634, -0.257], [-1.259, 2.18, 0.257], [-2.518, 4.361, 0.257], [-8.812, 2.18, 0.257], [0.0, 4.361, 0.257], [-6.294, 2.18, 0.257], [-7.553, 4.361, 0.257], [-3.777, 2.18, 0.257], [-5.036, 4.361, 0.257], [-1.259, 2.18, 1.799], [-2.518, 4.361, 1.799], [-8.812, 2.18, 1.799], [0.0, 4.361, 1.799], [-6.294, 2.18, 1.799], [-7.553, 4.361, 1.799], [-3.777, 2.18, 1.799], [-5.036, 4.361, 1.799], [0.0, 2.907, 2.313], [-1.259, 0.727, 2.313], [-7.553, 2.907, 2.313], [-8.812, 0.727, 2.313], [-5.036, 2.907, 2.313], [-6.294, 0.727, 2.313], [-2.518, 2.907, 2.313], [-3.777, 0.727, 2.313], [-0.001, 2.907, 3.854], [-1.258, 0.727, 3.853], [-7.553, 2.908, 3.854], [-8.81, 0.726, 3.854], [-5.033, 2.906, 3.856], [-6.295, 0.727, 3.854], [-2.518, 2.907, 3.854], [-3.778, 0.726, 3.855], [-7.552, 1.455, 4.369], [-1.26, 3.635, 4.367], [-8.812, 3.634, 4.367], [-10.07, 1.454, 4.367], [-6.292, 3.634, 4.369], [-5.037, 1.452, 4.371], [-3.776, 3.634, 4.37], [-2.518, 1.453, 4.367], [-7.55, 1.454, 5.911], [-1.261, 3.635, 5.908], [-8.811, 3.634, 5.907], [-10.071, 1.453, 5.908], [-6.293, 3.632, 5.913], [-5.034, 1.452, 5.913], [-2.52, 1.455, 5.91], [-3.778, 3.633, 5.912], [-7.552, 4.361, 6.424], [-8.81, 2.18, 6.421], [-2.52, 0.0, 6.424], [-1.26, 2.182, 6.422], [-3.779, 2.18, 6.427], [-10.071, 4.36, 6.421], [-6.29, 2.179, 6.427], [-5.034, 4.36, 6.427], [-8.812, 2.178, 7.959], [-7.551, 4.361, 7.966], [-10.074, 0.002, 7.959], [-1.259, 2.181, 7.962], [-2.518, 0.002, 7.967], [-3.778, 2.18, 7.971], [-5.033, 4.359, 7.972], [-6.292, 2.178, 7.971], [0.0, 2.908, 8.468], [-7.552, 2.906, 8.476], [-1.26, 0.73, 8.478], [-8.815, 0.725, 8.474], [-2.52, 2.908, 8.483], [-5.034, 2.905, 8.492], [-6.291, 0.724, 8.488], [-3.775, 0.727, 8.49], [-0.0, 2.908, 9.997], [-7.549, 2.901, 10.012], [-8.815, 0.724, 10.01], [-1.258, 0.731, 10.014], [-2.52, 2.911, 10.025], [-6.292, 0.721, 10.031], [-5.032, 2.902, 10.042], [-3.775, 0.727, 10.035], [-8.819, 3.626, 10.524], [-7.562, 1.448, 10.534], [-1.25, 3.639, 10.535], [-2.512, 1.461, 10.548], [-10.073, 1.454, 10.544], [-6.292, 3.628, 10.555], [-3.776, 3.639, 10.57], [-5.031, 1.444, 10.567], [-8.816, 3.608, 11.926], [-0.011, 1.509, 11.957], [-1.251, 3.645, 11.946], [-7.586, 1.434, 11.958], [-2.49, 1.467, 11.973], [-6.31, 3.615, 11.992], [-5.027, 1.434, 12.006], [-3.764, 3.655, 12.01], [-6.331, 2.142, 13.032], [-7.651, 4.318, 13.071], [-2.412, 0.009, 13.095], [-1.188, 2.235, 13.114], [-8.865, 2.196, 13.146], [-3.773, 2.184, 13.195], [-5.06, 4.349, 13.244], [-9.671, 4.218, 14.446], [-3.594, 4.228, 15.066], [-2.435, 2.024, 15.275], [-7.446, 3.157, 15.271], [-7.496, 1.007, 15.292], [-4.971, 2.079, 15.296], [-9.961, 2.035, 15.374], [-1.535, 4.206, 15.886], [-5.557, 4.261, 16.367], [-9.494, 4.231, 16.87], [-0.982, 2.047, 17.359], [-8.491, 2.064, 17.344], [-3.503, 0.988, 17.403], [-3.507, 3.135, 17.395], [-5.998, 2.074, 17.389], [-7.509, 4.247, 17.891], [-1.453, 4.233, 18.374], [-5.488, 4.245, 18.887], [-7.01, 2.066, 19.387], [-4.5, 2.064, 19.424], [-9.494, 0.976, 19.367], [-9.49, 3.147, 19.37], [-1.98, 2.059, 19.376], [-3.476, 4.242, 19.896], [-7.498, 4.244, 20.439], [-1.442, 4.242, 20.873]]}}], "notes_on_the_results": {"notes": ["the search could add or remove atoms at the chemical potentials given, as if from a reservoir, and the interface energy includes what that gained; had the two crystals been their only source, with pure elements left over, the same cells would give 3.81 J/m², or less if those elements reacted in turn"]}, "run_times": ["structure search with the learned potential PET-MAD, 5 runs (188 to 267 atoms): 1,561 to 2,188 s each on 16 vCPUs (AMD EPYC).", "r²SCAN relaxation in our DFT code, 2 runs (216 to 267 atoms): 696 to 909 s each on 16 vCPUs (AMD EPYC, Intel Xeon).", "r²SCAN single point in our DFT code, 2 runs (216 to 267 atoms): 744 to 1,058 s each on 16 vCPUs (AMD EPYC)."]}